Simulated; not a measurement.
{"formula": "GaS", "space_group": "R-3m", "property": "phonon-limited carrier mobility", "of": {"carriers": "holes"}, "method": {"name": "Iterated Boltzmann equation with all phonons and electron–phonon matrix elements in PBEsol at the structure given, dipoles and quadrupoles included, on bands that our own script fitted to HSE06's, without spin–orbit coupling", "program": "ABINIT 10.8.3, and our DFT code for HSE06's bands", "known_error": "It leaves out defects, dopants and two-phonon scattering, and in our tests on ten mobilities it gave 0.7 to 3.2 times the measured value, and typically 1.7 times. None of those ten was across layers, where GaSe's electrons got 5 to 6.5 times their measured mobility."}, "notes": ["The conductivity mass is the harmonic mean over three axes.", "Values without an axis are means over directions.", "The phonon that bends the layers is hard to interpolate, and our own script may have corrected it, which moved that phonon by 15 to 27% in two tests.", "The acoustic phonons' share is that of the resistivity's mean over directions, on the coarser mesh of wavevectors.", "The remaining notes are on the crystal's structure and ground state.", "A real form can lie above another if it is made at high pressure or temperature. DFT can also misrank two forms, as r²SCAN puts rutile above anatase, and hcp Co above bcc.", "The gap in r²SCAN+rVV10 is typically 20 to 30% too narrow, by our tests."], "caution": "Some of these results are doubtful; see the notes after them.", "structure": {"cell": {"a": 3.588, "c": 23.256}, "sites": [["Ga", "6c", 0, 0, 0.0523], ["S", "6c", 0, 0, 0.2351]], "relaxed_in": "r²SCAN+rVV10", "starting_structure": "a calculated one from the Materials Project"}, "values": {"drift_mobility_300K_cm2_per_V_s": 73, "drift_mobility_by_axis_300K_cm2_per_V_s": {"a": 23, "c": 170}, "weighted_mobility_300K_cm2_per_V_s": 79, "diffusion_coefficient_300K_cm2_per_s": 1.9, "momentum_relaxation_time_300K_fs": 22, "acoustic_branches_share_of_resistance_to_nearest_5_percent": 25, "conductivity_mass_300K_in_electron_masses": 0.53, "conductivity_mass_by_axis_300K_in_electron_masses": {"a": 2.4, "c": 0.21}, "density_of_states_mass_of_all_valleys_300K_in_electron_masses": 1.1, "effective_density_of_states_300K_1e19_per_cm3": 2.7, "modelled_seebeck_coefficient_at_1e18_per_cm3_300K_microvolt_per_K": 440, "modelled_highest_power_factor_300K_microwatt_per_cm_K2": 7.3, "electronic_permittivity": 5.7, "static_permittivity": 8.0, "highest_phonon_energy_meV": 46}, "ground_state": {"method": "r²SCAN+rVV10", "program": "our DFT code", "energy_above_hull_meV_per_atom": 6, "magnetic_order": "none"}, "notes_on_the_results": {"notes": ["The holes lie in one valley at the zone-boundary point k = (0, 0, 1.5) in the cell's reciprocal vectors.", "The permittivities are PBEsol's, with its gap widened by 1.09 eV, as much as HSE06 widens it between PBEsol's edges. 1/ε∞ − 1/ε₀, together with the polar phonons' energy, sets how strongly those of long wavelength scatter. At shorter wavelengths the scattering keeps more of PBEsol's own screening.", "The Seebeck coefficient and the power factor are from a model with these carriers alone, in which the conductivity is a power of the energy, fitted to the Boltzmann equation's solution. The power factor is the highest within the doping that the model covers, at about 2 × 10¹⁹ per cm³. The model leaves out scattering by dopants, screening by their carriers, and phonon drag. In our tests on 19 samples of seven crystals, within the doping that it covers, it gave 0.3 to 1.4 times the measured Seebeck coefficients, and typically 0.8 times. It gave 1.2 to 6 times four measured power factors. With a third as many wavevectors the power factor is 16% higher.", "With PBEsol's own bands (conductivity mass 0.5 mₑ) and electronic permittivity (6.5), the mobility would be about the same. With a third as many wavevectors for the carriers, the mobility is 17% higher, so a finer mesh would probably lower it further. That is for the mean. The coarser mesh gives 26 in the basal plane and 200 along c.", "The remaining notes are on the crystal's structure and ground state.", "The crystal lies 6 meV per atom above another structure of this formula, a measured one (COD 9008966) in space group P6_3/mmc."]}, "run_times": {"this_property": ["ABINIT, PBEsol search for band valleys with its ground state (4 atoms): 5.9 min on 32 vCPUs (AMD EPYC).", "ABINIT, PBEsol DFPT electron–phonon coupling with its ground state and iterative Boltzmann mobilities (4 atoms, 5×5×5 q-mesh, k-meshes up to 38×38×38 near the band edge): 4.1 h on 60 vCPUs (AMD EPYC)."]}}